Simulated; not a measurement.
{"formula": "SrP2O6", "space_group": "P2_1/c", "property": "electronic permittivity and Born charges", "method": {"name": "HSE06 perturbation theory, with the ions held, on the structure from r²SCAN", "program": "dft", "known_error": "In our tests of HSE06 on 19 crystals without moments, the electronic permittivity was typically 2% from the measured one, and at worst 35% too low."}, "notes": ["The indices and the reflectance, at normal incidence, hold well below the gap and above the vibrations, and the polarisability is by Clausius and Mossotti's relation. A single permittivity is a mean over directions, and the single index and the reflectance follow from the mean electronic permittivity. The principal indices are listed lowest first, and the birefringence is their spread.", "Tensors have x along a and y in the plane of a and b, and a Born tensor is that of the atom at its site's listed position, with a row for each direction of the field. An element's sites are numbered in the structure's order.", "The structure's stability wasn't tested in HSE06.", "The remaining notes are on the crystal's structure and ground state.", "The gap in r²SCAN is typically 20 to 30% too narrow, by our tests."], "caution": "The crystal's structure or ground state is in some doubt; see the notes after the results.", "structure": {"cell": {"a": 4.505, "b": 10.923, "c": 10.41, "beta": 91.67}, "sites": [["Sr", "4e", 0.0294, 0.1926, 0.0138], ["P", "4e", 0.0698, 0.5125, 0.7834], ["P", "4e", 0.4358, 0.6519, 0.2071], ["O", "4e", 0.0175, 0.121, 0.6431], ["O", "4e", 0.0411, 0.5141, 0.6398], ["O", "4e", 0.1012, 0.6109, 0.1693], ["O", "4e", 0.395, 0.0279, 0.3306], ["O", "4e", 0.4695, 0.6732, 0.348], ["O", "4e", 0.4985, 0.2485, 0.8858]], "relaxed_in": "r²SCAN", "starting_structure": "a calculated one from the Materials Project"}, "values": {"electronic_permittivity": 2.4, "refractive_index": 1.55, "principal_refractive_indices": [1.542, 1.552, 1.554], "birefringence": 0.012, "reflectance_below_the_gap": 0.046, "electronic_polarisability_Å3_per_formula_unit": 9.72, "electronic_permittivity_tensor": [[2.41, 0, -0.01], [0, 2.41, 0], [-0.01, 0, 2.38]], "born_charges_e": [{"site": "Sr", "mean": 2.6, "tensor": [[2.4, -0.04, -0.03], [0.02, 2.64, 0.02], [0.01, 0.06, 2.75]]}, {"site": "P1", "mean": 3.42, "tensor": [[3.68, 0.33, 0.02], [-0.45, 3.52, -0.12], [-0.06, 0.15, 3.06]]}, {"site": "P2", "mean": 3.34, "tensor": [[3.66, -0.33, -0.01], [0.32, 3.31, 0.21], [-0.03, -0.38, 3.06]]}, {"site": "O1", "mean": -1.47, "tensor": [[-1.04, -0.08, 0.11], [-0.24, -1.99, 0.61], [0.13, 0.54, -1.37]]}, {"site": "O2", "mean": -1.53, "tensor": [[-1.02, -0.04, -0.04], [0.07, -1.5, 0.21], [-0.06, 0.04, -2.07]]}, {"site": "O3", "mean": -1.75, "tensor": [[-2.43, -1.01, -0.04], [-0.77, -1.76, 0.18], [0, 0.27, -1.07]]}, {"site": "O4", "mean": -1.65, "tensor": [[-2.35, -1.06, -0.12], [-0.84, -1.67, 0.06], [-0.12, 0, -0.92]]}, {"site": "O5", "mean": -1.46, "tensor": [[-1.44, 0.04, -0.04], [-0.03, -1.06, -0.36], [-0.04, -0.09, -1.88]]}, {"site": "O6", "mean": -1.5, "tensor": [[-1.46, -0.07, 0.16], [-0.18, -1.48, 0.49], [0.16, 0.54, -1.56]]}]}, "measured": ["Measured on Sr(PO3)2 (amorphous): refractive index 1.5614 (at 546 nm).", "Measured on Sr(PO3)2 (amorphous): refractive index 1.5591 (at 546.06 nm, melt-quenched glass).", "Measured on Sr(PO3)2 (amorphous): refractive index 1.5614 (at 546 nm, metaphosphate glass)."], "ground_state": {"method": "r²SCAN", "program": "dft", "energy_above_hull_meV_per_atom": 7, "magnetic_order": "none"}, "notes_on_the_results": {"notes": ["The remaining notes are on the crystal's structure and ground state.", "The crystal lies 7 meV per atom above another structure of this formula, a measured one (COD 8104077) in space group P2_1/c too but with its atoms arranged differently."]}, "run_times": {"this_property": ["HSE06 single point (36 atoms, 6 k-points): 21 s on 16 vCPUs (Intel Xeon).", "HSE06 DFPT permittivity and Born charges with their ground state (36 atoms, 6 k-points, further k-points of its own for the field's response): 2.5 min on 16 vCPUs (Intel Xeon).", "Together these used 46 vCPU-minutes."]}}